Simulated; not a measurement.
{"formula": "LaScGe3", "space_group": "P6_3/mmc", "property": "magnetic moments under pressure", "method": {"name": "r²SCAN, from cells of slightly less and more volume with the shape and atoms relaxed, at 0 K", "program": "dft", "known_error": "In our tests of r²SCAN on three strongly magnetic metals, the net moment's fall with pressure was within 12% of the measured one in two of them, but three times too small in YFe₂, and in 29 crystals whose d ln m/d ln V was 1 or more, another meta-GGA found no magnetic order in half, and typically differed by a factor of two in the rest."}, "caution": "The crystal's structure or ground state is in some doubt; see the notes after the results.", "values": {"log_moment_slope_with_log_volume": -0.23, "hydrostatic_bulk_modulus_GPa": 79.1}, "structure": {"cell": {"a": 6.422, "c": 6.24}, "sites": [["La", "2c", "1/3", "2/3", 0.25], ["Sc", "2a", 0, 0, 0], ["Ge", "6h", 0.7972, 0.5944, 0.25]], "relaxed_in": "r²SCAN", "starting_structure": "a calculated one from the Alexandria database"}, "ground_state": {"method": "r²SCAN", "program": "dft", "energy_above_hull_meV_per_atom": 28, "magnetic_order": "ferromagnetic"}, "notes_on_the_results": {"notes": ["With 2% less and more volume (steps of 0.02 in ln V), and the shape and atoms relaxed, in the same magnetic order, the pressure changes by +1.65 and −1.51 GPa, which is a bulk modulus of 79.1 GPa. Each 1% of volume changes a by 0.27% and c by 0.46%.", "The integral of the spin density's size, which is 0.08 μB per atom, changes by +0.45% when squeezed and by −0.45% when stretched, so d ln m/d ln V is −0.23. The net moment changes by +0.002 and −0.002 μB per formula unit.", "The remaining notes are on the crystal's structure and ground state.", "DFT often gives a metal weak moments that the real one lacks, so this one's may not be real."]}, "run_times": {"this_property": ["r²SCAN relaxation in a fixed cell, 5 runs (10 atoms, 8×8×8 k-mesh, spin-polarised): from 15 s (1 step) to 25 s (3 steps) on 16 vCPUs (AMD EPYC), summing to 1.7 min."]}}